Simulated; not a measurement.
{"title": "The residual resistivity of RuSi (CsCl type) with vacancies on sites of Si, 2.8 for each 100 of all its sites, which is 6% of its Si sites", "composition, at.%": {"Si": 48.5, "Ru": 51.5}, "the perfect crystal": "RuSi (CsCl type), Pm-3m (221)", "series": ["The residual resistivity of RuSi (CsCl type) with vacancies on sites of Si", "The residual resistivity of RuSi (CsCl type) with defects, about 3 for each 100 of all the crystal's sites", "The residual resistivity of silicides with vacancies on sites of Si, about 3 for each 100 of all the crystal's sites"], "method": "The Kubo–Greenwood formula, summed by our own script on the levels and velocities of plane-wave PAW DFT in VASP 6.6.1, in r²SCAN, PBEsol and LDA, all on structures that PBEsol relaxed at 400 eV on 2×2×2 k-points. Each method has one self-consistent run on each cell, on 8 other inequivalent k-points, at 400 eV, with a Gaussian smearing of 0.1 eV and the PBE PAW datasets Si and Ru. The runs have no spin, and no moments were tried. A periodic cell conducts perfectly by itself, so each one's conductivity, as a mean over directions, was summed with an added scattering rate η of 0.1 to 0.5 eV (a Lorentzian's half width), and fitted to 1/(ρ + aη) + cη. The result is the cells' mean ρ, and the extrapolation is our own. The atoms are at rest, so it leaves out phonons, as well as grain boundaries, surfaces, spin–orbit coupling and localisation beyond the cell.", "structures found by": "Three supercells of different shapes each had 106 Si and 106 Ru sites. In each, 6 random Si atoms were taken out. Each cell was shaken and relaxed on the learned potential PET-MAD, and PBEsol then relaxed its atoms and its cell. The disorder is frozen in, and wasn't annealed. We didn't calculate whether the crystal would hold so much, or would hold it in this form, so a real film may instead have other defects, clusters or a second phase.", "our tests": "We compared about 680 of our results with about 3 defects for each 100 sites, in PBEsol, with the dilute limit by another method and program, which they needn't match exactly. In hosts with ample carriers, about 530 defects with no spin gave a median of 0.99 times that limit, with four fifths between 0.78 and 1.22 times, and all between 0.3 and 2.5. Another 70 weak scatterers, whose limit is under 5 µΩ·cm, gave 0.8 to 2.3 times, and 34 that were run with spin 0.2 to 1.9. In semimetals and other hosts with few carriers, 46 gave 0.1 to 3.3 times. That leaves out the cases that we call unresolved and ten whose guests lay in another place, and no larger amount was compared. The functionals share these errors, so their spread is no bound on them.", "lab check": "This method narrowly passed its lab check on crystals. r²SCAN (or PBEsol, for three with moments) was off by a factor of 1.32 on average, where our limit for passing is 1.35, against the measured residual resistivities of 21 crystals with 2 to 26% of vacancies or solutes. It gave 0.6 to 1.3 times the measured value, but 3.5 times for one nitride whose perfect crystal is unstable. It put in the right order all ten pairs that differ only in amount, and whose measured values differ by over 20%. None had interstitials or exchanged atoms, and none was of NiAl, TiN, Ru, Mo, Rh or Ir.", "doubts": ["The perfect crystal should give zero, but gives 2.0 µΩ·cm in r²SCAN, 1.7 µΩ·cm in PBEsol and 1.7 µΩ·cm in LDA, as the fit can take low transitions between a crystal's own bands for scattering. This value may be too high by about as much.", "Some of these results are doubtful; see the notes after them."], "the methods' range, as % of their mean": 4, "each element's rough share of the states at the Fermi level within the atoms' spheres, in r²SCAN, %": {"Si": 16, "Ru": 84}, "the first cell": {"vectors, Å": [[0.002, -11.608, 5.809], [2.906, -5.794, -11.598], [14.499, 2.894, 2.893]], "atoms, Å": [["Si", 4.41, -10.02, -7.2], ["Si", 4.37, -15.98, -4.33], ["Si", 4.37, -13.07, -4.34], ["Si", 4.37, -13.06, -1.45], ["Si", 4.46, -10.14, -4.36], ["Si", 4.38, -10.12, -1.48], ["Si", 4.37, -10.15, 1.45], ["Si", 4.43, -10.18, 4.36], ["Si", 4.44, -7.24, -4.45], ["Si", 4.36, -7.26, -1.5], ["Si", 4.37, -7.26, 1.48], ["Si", 4.36, -7.27, 4.38], ["Si", 4.38, -4.46, -7.23], ["Si", 4.28, -4.36, -4.37], ["Si", 4.37, -4.37, -1.48], ["Si", 4.36, -4.34, 1.47], ["Si", 7.26, -10.14, -7.14], ["Si", 4.38, -13.04, 1.45], ["Si", 4.35, -1.47, -1.49], ["Si", 4.39, -1.43, 1.46], ["Si", 7.25, -15.99, -4.32], ["Si", 7.29, -13.04, -4.34], ["Si", 7.25, -13.06, -1.45], ["Si", 7.24, -10.14, -1.55], ["Si", 7.25, -10.14, 1.53], ["Si", 7.19, -7.24, -7.16], ["Si", 7.24, -7.25, -1.55], ["Si", 7.24, -7.26, 1.47], ["Si", 7.22, -7.33, 4.39], ["Si", 10.14, -13.07, -4.34], ["Si", 7.34, -4.37, -7.24], ["Si", 7.23, -4.45, -4.38], ["Si", 7.24, -4.35, -1.46], ["Si", 7.24, -4.35, 1.46], ["Si", 10.14, -10.12, -7.21], ["Si", 7.26, -13.06, 1.43], ["Si", 7.24, -1.37, -1.47], ["Si", 7.24, -1.45, 1.46], ["Si", 10.14, -7.18, -7.21], ["Si", 10.14, -4.37, -10.14], ["Si", 10.12, -13.12, -1.45], ["Si", 10.06, -10.14, -4.35], ["Si", 10.12, -10.13, -1.47], ["Si", 10.13, -10.14, 1.46], ["Si", 10.05, -10.16, 4.36], ["Si", 10.06, -7.24, -4.35], ["Si", 10.11, -7.27, -1.47], ["Si", 10.12, -7.27, 1.48], ["Si", 10.13, -7.26, 4.37], ["Si", 13.01, -13.1, -4.34], ["Si", 10.13, -4.34, -4.43], ["Si", 10.12, -4.36, -1.46], ["Si", 10.13, -4.34, 1.46], ["Si", 10.15, -4.35, 4.37], ["Si", 10.11, -1.42, -4.34], ["Si", 10.13, -1.44, -1.45], ["Si", 10.11, -1.41, 1.46], ["Si", 13.05, -7.23, -7.23], ["Si", 10.13, 1.44, 1.45], ["Si", 13.04, -13.07, -1.45], ["Si", 13.05, -10.16, -4.34], ["Si", 13.05, -10.16, -1.45], ["Si", 13.06, -10.18, 1.46], ["Si", 13.05, -10.17, 4.35], ["Si", 13.04, -7.22, -4.36], ["Si", 13.04, -7.25, -1.46], ["Si", 13.05, -7.25, 1.45], ["Si", 13.05, -7.26, 4.35], ["Si", 13.05, -7.28, 7.25], ["Si", 12.96, -4.34, -7.23], ["Si", 13.05, -4.33, -4.34], ["Si", 13.03, -4.34, -1.45], ["Si", 13.06, -4.33, 1.43], ["Si", 13.07, -4.34, 4.36], ["Si", 15.97, -10.15, -4.34], ["Si", 13.03, -1.46, -4.37], ["Si", 13.13, -1.46, -1.47], ["Si", 13.05, -1.45, 1.44], ["Si", 13.09, -1.43, 4.38], ["Si", 13.07, 1.42, 1.42], ["Si", 15.97, -4.36, -7.25], ["Si", 15.97, -13.09, -1.43], ["Si", 15.96, -10.17, -1.46], ["Si", 15.96, -10.17, 1.44], ["Si", 1.47, -13.15, 1.44], ["Si", 15.98, -7.24, -4.34], ["Si", 15.98, -7.23, -1.47], ["Si", 1.46, -10.14, -1.46], ["Si", 1.46, -10.16, 1.45], ["Si", 1.47, -10.17, 4.35], ["Si", 16.05, -4.35, -4.34], ["Si", 15.96, -4.27, -1.46], ["Si", 1.46, -7.24, -1.46], ["Si", 1.47, -7.24, 1.47], ["Si", 4.39, -13.03, -7.22], ["Si", 15.97, -1.47, -4.27], ["Si", 1.47, -4.35, -1.55], ["Si", 1.48, -4.34, 1.46], ["Si", 1.46, -1.47, -1.47], ["Si", 4.38, -7.26, -10.06], ["Ru", 2.94, -11.61, -8.67], ["Ru", 14.51, 2.87, 2.87], ["Ru", 2.91, -14.52, -5.8], ["Ru", 2.89, -14.5, -2.91], ["Ru", 2.92, -11.61, -5.79], ["Ru", 2.89, -11.6, -2.9], ["Ru", 2.91, -11.58, -0.01], ["Ru", 2.89, -11.6, 2.88], ["Ru", 2.91, -8.73, -8.71], ["Ru", 2.88, -8.72, -5.76], ["Ru", 2.86, -8.71, -2.89], ["Ru", 2.91, -8.69, 0.01], ["Ru", 2.89, -8.71, 2.92], ["Ru", 2.89, -5.78, -8.73], ["Ru", 2.89, -5.8, -5.79], ["Ru", 2.92, -5.84, -2.88], ["Ru", 2.91, -5.8, 0.02], ["Ru", 2.92, -5.81, 2.92], ["Ru", 2.94, -2.86, -5.85], ["Ru", 2.94, -2.88, -2.9], ["Ru", 2.91, -2.92, -0.02], ["Ru", 2.89, -0.03, -0.03], ["Ru", 5.8, -14.55, -5.79], ["Ru", 5.78, -14.53, -2.88], ["Ru", 5.8, -11.66, -5.8], ["Ru", 5.78, -11.65, -2.88], ["Ru", 5.82, -11.58, -0.01], ["Ru", 5.77, -11.63, 2.87], ["Ru", 5.87, -8.72, -8.73], ["Ru", 5.82, -8.71, -5.79], ["Ru", 5.75, -8.7, -2.87], ["Ru", 5.81, -8.7, 0.02], ["Ru", 5.77, -8.68, 2.9], ["Ru", 5.76, -8.73, 5.84], ["Ru", 5.84, -5.79, -8.74], ["Ru", 5.8, -5.76, -5.81], ["Ru", 5.78, -5.77, -2.88], ["Ru", 5.8, -5.82, 0.01], ["Ru", 5.8, -5.79, 2.91], ["Ru", 5.81, -2.88, -5.81], ["Ru", 5.83, -2.9, -2.93], ["Ru", 5.8, -2.93, -0.04], ["Ru", 5.83, -2.91, 2.87], ["Ru", 5.77, -0.04, 0.01], ["Ru", 8.66, -14.51, -2.9], ["Ru", 8.75, -11.64, -5.82], ["Ru", 8.74, -11.64, -2.87], ["Ru", 8.69, -11.56, -0.01], ["Ru", 8.71, -11.62, 2.88], ["Ru", 8.76, -8.69, -5.85], ["Ru", 8.74, -8.7, -2.87], ["Ru", 8.68, -8.69, 0.02], ["Ru", 8.72, -8.67, 2.9], ["Ru", 8.71, -8.7, 5.83], ["Ru", 8.71, -5.84, -8.7], ["Ru", 8.71, -5.78, -5.79], ["Ru", 8.72, -5.76, -2.87], ["Ru", 8.69, -5.81, 0.03], ["Ru", 8.69, -5.79, 2.93], ["Ru", 8.68, -2.85, -5.77], ["Ru", 8.69, -2.89, -2.88], ["Ru", 8.68, -2.91, 0.01], ["Ru", 8.71, -2.9, 2.92], ["Ru", 8.7, -0.03, 0.02], ["Ru", 11.61, -14.48, -2.89], ["Ru", 11.62, -11.59, -5.78], ["Ru", 11.61, -11.58, -2.89], ["Ru", 11.58, -11.58, 0.0], ["Ru", 11.59, -11.6, 2.91], ["Ru", 11.65, -8.7, -5.78], ["Ru", 11.63, -8.69, -2.9], ["Ru", 11.59, -8.69, 0.0], ["Ru", 11.61, -8.71, 2.91], ["Ru", 11.6, -8.72, 5.79], ["Ru", 11.63, -5.81, -8.7], ["Ru", 11.63, -5.81, -5.75], ["Ru", 11.59, -5.79, -2.88], ["Ru", 11.58, -5.8, 0.01], ["Ru", 11.6, -5.8, 2.91], ["Ru", 11.61, -5.81, 5.8], ["Ru", 11.61, -2.86, -5.76], ["Ru", 11.57, -2.89, -2.87], ["Ru", 11.57, -2.89, 0.01], ["Ru", 11.61, -2.9, 2.91], ["Ru", 11.59, 0.0, -0.01], ["Ru", 11.62, 0.0, 2.91], ["Ru", 14.51, -14.52, -2.9], ["Ru", 14.51, -11.62, -2.91], ["Ru", 14.5, -11.62, -0.02], ["Ru", 14.48, -11.58, 2.86], ["Ru", 14.54, -8.69, -5.79], ["Ru", 14.52, -8.71, -2.9], ["Ru", 14.49, -8.72, 0.0], ["Ru", 14.51, -8.69, 2.89], ["Ru", 14.51, -8.71, 5.78], ["Ru", 14.52, -5.79, -5.79], ["Ru", 14.49, -5.81, -2.9], ["Ru", 14.48, -5.82, -0.01], ["Ru", 14.5, -5.79, 2.89], ["Ru", 14.5, -5.81, 5.79], ["Ru", 14.51, -2.91, -5.82], ["Ru", 14.46, -2.93, -2.93], ["Ru", 14.46, -2.93, 0.02], ["Ru", 14.52, -2.9, 2.91], ["Ru", 14.48, 0.01, 0.0], ["Ru", 14.53, -0.01, 2.89]]}, "notes_on_the_results": {"doubts": ["In r²SCAN, PBEsol and LDA a higher range of η moves the value by over 20%."]}, "run_times": ["relaxations with the learned potential PET-MAD, and not DFT, 4 runs (206 to 212 atoms): 27 to 39 s each on 4 vCPUs (AMD EPYC, Intel Xeon).", "PBEsol relaxation, in VASP, 4 runs (206 to 212 atoms): 320 to 1,029 s each on 32 vCPUs (AMD EPYC, Intel Xeon).", "r²SCAN single point with optical matrix elements, in VASP, 6 runs (206 to 212 atoms): 1,211 to 1,770 s each on 32 vCPUs (AMD EPYC, Intel Xeon).", "PBEsol single point with optical matrix elements, in VASP, 6 runs (206 to 212 atoms): 935 to 1,988 s each on 32 vCPUs (AMD EPYC, Intel Xeon).", "LDA single point with optical matrix elements, in VASP, 6 runs (206 to 212 atoms): 882 to 1,720 s each on 32 vCPUs (AMD EPYC)."]}